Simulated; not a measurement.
{"material": "amorphous Si₈₉B₁₁ oxynitride with 62% N", "nominal_atomic_percent": {"B": 4.43, "N": 37.05, "O": 22.71, "Si": 35.82}, "how_its_cells_were_made": "The learned potential PET-MAD-S 1.6 cooled 6 melts of about 98 atoms (starting temperature 4000 to 4300 K) at 110 to 120 K/ps, with its pressure corrected to DFT's, to 45% of their starting temperature, and then to 300 K in a few ps. VASP, in r²SCAN+rVV10 without spin, then relaxed each glass's atoms and volume at 0 K. Springs kept the hot anions from pairing. So fast a quench leaves more disorder than a real glass has, and the composition may really crystallise or unmix.", "cell": "Number 1 of 6. One cell's values scatter about the glass's.", "atoms_in_the_cell": {"B": 4, "N": 36, "O": 22, "Si": 35}, "structure": {"method": "A learned potential's quench, last relaxed in r²SCAN+rVV10 by our DFT code.", "cubic_cell_side_angstrom": 10.437, "positions_angstrom": {"B": [[2.68, 10.2, 9.5], [3.59, 8.1, 8.72], [2.11, 2.32, 4.76], [2.91, 3.66, 9.51]], "N": [[6.47, 9.05, 4.17], [9.19, 0.65, 0.27], [1.57, 0.63, 9.54], [2.49, 3.14, 8.2], [9.22, 4.88, 8.47], [4.04, 0.36, 9.31], [10.29, 2.05, 8.6], [6.7, 0.83, 9.86], [0.22, 1.82, 1.86], [4.58, 2.09, 1.19], [3.02, 2.53, 3.59], [10.04, 4.11, 1.04], [8.6, 9.88, 2.31], [10.21, 9.19, 8.88], [6.16, 6.13, 5.19], [0.36, 6.68, 9.72], [3.82, 0.01, 3.29], [5.59, 3.27, 6.01], [0.99, 6.75, 4.61], [2.03, 3.6, 5.43], [2.5, 8.76, 9.4], [5.94, 10.2, 1.49], [3.91, 5.14, 7.0], [1.61, 4.59, 2.73], [7.84, 3.47, 4.62], [6.73, 5.22, 2.82], [8.35, 6.15, 0.52], [5.89, 0.77, 7.13], [7.79, 7.35, 8.48], [3.8, 0.59, 6.05], [5.78, 1.45, 3.89], [7.83, 2.51, 7.61], [4.19, 4.23, 9.64], [1.98, 3.23, 0.08], [0.7, 9.2, 1.07], [4.08, 5.04, 4.24]], "O": [[9.19, 8.63, 4.85], [6.26, 5.34, 8.44], [8.35, 2.94, 10.12], [3.99, 7.79, 5.09], [6.05, 6.7, 0.47], [8.88, 6.1, 4.42], [7.77, 4.96, 6.49], [7.92, 2.27, 2.16], [9.87, 6.97, 6.87], [1.34, 5.4, 7.44], [4.31, 8.78, 7.72], [8.14, 10.2, 7.89], [2.55, 7.19, 2.86], [4.27, 4.8, 1.75], [6.41, 4.06, 0.52], [7.79, 8.89, 10.26], [0.06, 6.6, 1.91], [5.11, 7.22, 2.91], [8.2, 0.75, 4.52], [1.54, 1.12, 4.89], [1.94, 9.15, 4.89], [4.0, 6.84, 9.03]], "Si": [[4.85, 3.73, 0.67], [9.98, 5.77, 0.6], [5.53, 10.1, 3.16], [1.2, 6.24, 2.94], [5.02, 5.6, 2.92], [4.21, 1.66, 2.82], [8.6, 8.86, 8.63], [2.8, 0.05, 4.76], [9.87, 7.15, 5.21], [5.51, 7.59, 4.46], [2.4, 4.27, 6.96], [9.18, 2.51, 1.04], [7.37, 7.29, 10.18], [8.2, 9.6, 3.97], [10.19, 0.0, 1.6], [5.22, 1.58, 5.75], [7.32, 3.39, 6.27], [4.45, 10.41, 7.62], [4.95, 4.91, 5.69], [2.71, 4.15, 3.92], [0.05, 6.02, 8.13], [10.29, 0.43, 9.34], [6.98, 5.41, 1.16], [1.43, 2.26, 9.16], [7.53, 5.23, 4.36], [5.19, 0.74, 0.16], [4.63, 5.44, 8.54], [7.13, 1.04, 8.22], [1.05, 3.36, 1.56], [7.76, 5.7, 7.95], [0.89, 8.38, 10.06], [9.01, 3.17, 8.69], [2.47, 7.7, 4.42], [7.62, 10.34, 0.8], [7.54, 2.04, 3.72]]}}, "density": {"method": "The volume that VASP's r²SCAN+rVV10 gave after the learned potential's quench.", "known_error": "It was 4% from the measured density (root mean square) in 45 oxide glasses and dense films.", "g_per_cm3": 2.75}, "thermal_conductivity": {"method": "Calculated by the harmonic theory of Allen and Feldman, in r²SCAN+rVV10 without spin, by our plane-wave PAW DFT code. That relaxed the cell's atoms again at its volume, to 0.003 eV/Å, and found its force constants by perturbation theory, at 500 eV and Γ. They were interpolated to 4×4×4 wavevectors, with the long-ranged forces of the Born charges. A mode's diffusivity sums its couplings to the others by the heat flux, and we gave that sum's delta function a Gaussian's standard deviation of 1.9 meV, which is four spacings of the lower half of the modes. The modes have Bose–Einstein statistics, and the structure is frozen at every temperature. Anharmonicity, the long free paths of sound waves, any electrons' heat and a film's interfaces are left out.", "known_error": "It usually reads low, and it failed its check on films. For about 55 bulk oxide glasses at room temperature, it gave a median 0.8 of the measured value, and 0.65 to 1.1 for eight in ten. About a quarter of those were measured as diffusivities, which we multiplied by our own heat capacities. For 19 oxide and nitride films the median was 0.8 too, but that range was 0.5 to 1.6, and it predicted the changes between one laboratory's films no better than assuming none. In–Zn and In–Ga–Zn oxides read 0.45 to 0.75, and no oxide of Hf or Zr could be checked. Other temperatures are nearly unchecked, and the cold values can be much lower still, as Si₃N₄'s was at 100 K.", "cautions": ["Some of these results are doubtful; see the notes after them."], "at_300_k_w_per_m_k": 1.16, "along_x_y_and_z_at_300_k_w_per_m_k": [1.1, 1.31, 1.05], "by_temperature_w_per_m_k": {"100 K": 0.441, "150 K": 0.695, "200 K": 0.891, "250 K": 1.04, "300 K": 1.16, "400 K": 1.31, "500 K": 1.41, "600 K": 1.48}, "notes_on_the_results": {"cautions": ["In this cell, halving or doubling the Gaussian changes the value at 100 K by 13%."]}}, "dielectric_response": {"method": "Perturbation theory in r²SCAN+rVV10 by our DFT code, on a shifted 2×2×2 mesh, with the ions' part from the harmonic modes at Γ. One soft mode can dominate that part in a cell.", "known_error": "These weren't themselves checked against measurements. In 356 oxide cells both constants were a median 2% above those of a method in VASP, whose static constant erred by about 25% against measured oxides. That one was 1.6 to 1.8 times too high for five of nine films with much La or Zr, and only 0.4 to 0.6 of the four highest measured constants, those of Nb₂O₅, SrTa₂O₆, LaLuO₃ and a bismuth borate.", "electronic_dielectric_constant": 3.33, "static_dielectric_constant": 6.52, "mean_born_charges_e": {"B": 2.06, "N": -2.22, "O": -1.87, "Si": 3.23}}, "run_times": ["r²SCAN+rVV10 relaxation, perturbation theory with a field and Allen–Feldman sums in our DFT code (97 atoms): 329 s on 16 vCPUs (AMD EPYC)."]}